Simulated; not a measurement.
{"formula": "AgHgNpCl6", "space_group": "P312", "property": "relaxed structure and formation energy", "method": {"name": "r²SCAN+rVV10", "program": "dft", "known_error": "On compounds of Pa to Cm in our tests, with or without rVV10, it missed over 50 measured formation enthalpies by 0.07 to 0.08 eV per atom and 147 volumes by 2.2% on average."}, "notes": ["A learned potential took the relaxation's first steps, and DFT finished it. No distortion of lower symmetry was looked for, except any that an order of spins or orbitals brings, so the crystal may be unstable against one.", "The values with spin–orbit coupling rest on a further run, with no atom moved and the spins started along c. All the others leave it out. With Pa to Cm we haven't tested the coupling's effect on the formation energy against measurement, and it can differ much between functionals and between programs.", "The hull is built from a list of measured and predicted phases of these elements, in the same method. Most of those were relaxed by a learned potential and then loosely by DFT, which in a few left the potential's cell as it was.", "In our tests the cohesive energies of 22 transition metals missed by 0.4 eV per atom on average, and a compound carries its elements' errors in proportion.", "In our tests the cohesive energies of Th to Cm missed by up to 1 eV per atom.", "Our list of phases has no other structure of this formula, so none was compared.", "A partly filled 5f shell has several states in r²SCAN, and a calculation can end in one that is up to 0.1 eV per atom above the lowest, with another gap and another ranking of the magnetic orders.", "The moments on neptunium are the spins alone, without the orbital moment, which opposes the spin and is usually as large or larger. The real moments on neptunium, and their order, may be quite different, or they may vanish.", "Neptunium has no stable isotope, so this crystal is radioactive.", "Its two gaps alone don't show whether spin–orbit coupling has inverted the bands.", "With spin–orbit coupling a gap in r²SCAN+rVV10 is usually too narrow, unless the bands are inverted, so it needn't be nearer the real one than the gap without.", "r²SCAN+rVV10 can choose the wrong magnetic order, or give one to a crystal that really has none."], "caution": "Some of these results are doubtful; see the notes after them.", "structure": {"cell": {"a": 6.633, "c": 6.222}, "sites": [["Ag", "1a", 0, 0, 0], ["Hg", "1d", "1/3", "2/3", 0.5], ["Np", "1e", "2/3", "1/3", 0], ["Cl", "6l", 0.3311, 0.0006, 0.7421]], "relaxed_in": "r²SCAN+rVV10", "before_relaxation": {"source": "a calculated one from the Alexandria database", "space_group": "P312", "cell": {"a": 6.695, "c": 8.742}, "sites": [["Ag", "1a", 0, 0, 0], ["Hg", "1d", "1/3", "2/3", 0.5], ["Np", "1e", "2/3", "1/3", 0], ["Cl", "6l", 0.3585, 0.0269, 0.8282]]}}, "values": {"formation_energy_eV_per_atom": -1.473, "energy_above_hull_meV_per_atom": 84, "cohesive_energy_eV_per_atom": 3.33, "band_gap_eV": 0.41, "gap_is_direct": false, "least_direct_gap_eV": 0.56, "density_g_per_cm3": 5.31, "volume_Å3_per_atom": 26.34, "magnetic_order": "ferromagnetic", "kind_of_order_is_decided_in_this_method": false, "net_moment_μB_per_formula_unit": 4.0, "formation_energy_with_spin_orbit_eV_per_atom": -1.443, "band_gap_with_spin_orbit_eV": 0.23, "dimensions_of_bonding": 3, "is_polar": false, "nearest_neighbours_Å": {"Hg–Cl": 2.68, "Ag–Cl": 2.72, "Np–Cl": 2.74}, "neighbours": {"Ag": "6 Cl at 2.72 Å [AgCl₆ octahedron]", "Hg": "6 Cl at 2.68 Å [HgCl₆ octahedron]", "Np": "6 Cl at 2.74 Å [NpCl₆ octahedron]", "Cl": "1 Hg at 2.68 Å, 1 Ag at 2.72 Å and 1 Np at 2.74 Å"}, "shortest_distances_of_other_pairs_Å": {"Ag–Np": 3.83}, "lowest_mixture_of_other_formulas": [{"formula": "NpCl3", "space_group": "P6_3/m", "share_of_atoms": 0.444, "formation_energy_eV_per_atom": -2.533, "structure_is_from": "the Materials Project"}, {"formula": "HgCl2", "space_group": "Pnma", "share_of_atoms": 0.333, "formation_energy_eV_per_atom": -0.845, "structure_is_from": "the Materials Project"}, {"formula": "AgCl", "space_group": "Fm-3m", "share_of_atoms": 0.222, "formation_energy_eV_per_atom": -0.673, "structure_is_from": "the Materials Project"}], "energy_above_that_mixture_meV_per_atom": 84}, "notes_on_the_results": {"notes": ["The crystal's relaxation moved far from the starting structure.", "Through its 6 Cl, Ag shares edges with 3 Np, and corners with 6 Hg. Through its 6 Cl, Hg shares corners with 6 Ag and 6 Np. Through its 6 Cl, Np shares edges with 3 Ag, and corners with 6 Hg.", "The crystal's strongest bonds, judged by their lengths, formed layers before its relaxation, and now form a three-dimensional network. A bond that joins them, Hg–Cl, has shortened from 3.70 to 2.68 Å.", "The formation energy is relative to fcc Ag, solid Hg, α-Np and Cl₂ molecules.", "The magnetic order is undecided, since the states that were compared may fill their orbitals differently.", "The band gap runs from the top of the valence bands at a point near k = (0.34, 0.31, 0.2) in the majority spin to the bottom of the conduction bands at Γ in the other. The least direct gap within one spin lies at Γ. r²SCAN puts the filled 5f levels of neptunium too high and the empty ones too low, so the real gap may be much wider than r²SCAN's, as it was by 1.5 to 2 eV in our tests of three dioxides. Here k is in the reciprocal axes of the conventional cell.", "A run with spin–orbit coupling can settle in several states, so it was started both afresh and from the saved density of a run without the coupling. The start from the density gives the values with the coupling, since it ended 347 meV per Np atom below the fresh start, which had no gap, or one under 0.05 eV. These starts can't rule out a still lower state. Each run that read the density was on the DFT code, and its time includes a repeat of the run that saved it."]}, "run_times": {"relaxation_and_ground_state": ["The learned potential PET-OMat, first guess at the structure, which DFT may not use (9 atoms): 11 s on 4 vCPUs (AMD EPYC).", "r²SCAN+rVV10 single point, 5 runs (9 atoms, spin-polarised): from 55 s (96 k-points, light settings) to 7.3 min (192 k-points) on 4 vCPUs (Intel Xeon), summing to 13 min.", "r²SCAN+rVV10 single point, 14 runs (spin-polarised): from 12 s (9 atoms, 144 k-points, light settings) to 20 min (18 atoms, 96 k-points) on 16 vCPUs, summing to 69 min.", "r²SCAN+rVV10 relaxation, 4 runs (spin-polarised): from 5.6 min (9 atoms, 192 k-points, 8 steps) to 18 min (18 atoms, 96 k-points, 6 steps) on 16 vCPUs, summing to 39 min.", "r²SCAN+rVV10 relaxation (18 atoms, 96 k-points, spin-polarised, 7 steps): 21 min on 32 vCPUs (Intel Xeon).", "r²SCAN+rVV10 single point, with its SCF unconverged, 2 runs (18 atoms, 48 k-points, spin-polarised, light settings): 89 to 96 s each on 16 vCPUs (AMD EPYC).", "r²SCAN+rVV10 relaxation, with its SCF unconverged (18 atoms, 45 k-points, spin-polarised): 5.9 min on 16 vCPUs (Intel Xeon).", "r²SCAN+rVV10 single point with band energies, 3 runs (9 atoms, 192 k-points, spin-polarised): from 2.0 min (bands at 83 k-points) to 5.2 min (bands at 15 k-points) on 16 vCPUs (Intel Xeon), summing to 9.9 min.", "r²SCAN+rVV10 single point with band energies (9 atoms, 4×4×4 k-mesh, bands at 14 k-points, spin-polarised): 6.7 min on 4 vCPUs (Intel Xeon).", "r²SCAN+rVV10+SOC single point with band energies (9 atoms, 4×4×4 k-mesh, bands at 14 k-points): 96 s on 16 vCPUs (Intel Xeon).", "r²SCAN+rVV10+SOC single point with band energies, 2 runs (9 atoms, 4×4×4 k-mesh): 7.1 min (bands at 14 k-points) and 20 min (with a search for the band edges over many further k-points) on 4 vCPUs (Intel Xeon).", "Together these used 49 vCPU-hours."]}}